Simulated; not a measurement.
{"formula": "RuIrPdPt", "space_group": "P4mm", "property": "electric field gradients and quadrupole couplings", "method": {"name": "r²SCAN", "program": "our DFT code", "known_error": "These runs use's own PAW data, which differ from the ground state's."}, "notes": ["The gradients are for atoms at rest. Vzz is the tensor's principal value of largest size. A coupling is the size of eQVzz/h, for the isotope's tabulated quadrupole moment Q (Stone, IAEA, INDC(NDS)-0833, 2021).", "Spin–orbit coupling is left out, which can move the gradients at and beside Ir and Pt. In our tests it moved some heavy elements' by next to nothing, and Bi's in Bi₂Se₃ by over half.", "We haven't compared a gradient at Pt with measurement, so the known error doesn't cover it."], "caution": "Some of these results are doubtful; see the notes after them.", "structure": {"cell": {"a": 2.722, "c": 7.804}, "sites": [["Ru", "1a", 0, 0, 0], ["Ir", "1b", 0.5, 0.5, 0.2267], ["Pd", "1a", 0, 0, 0.4844], ["Pt", "1b", 0.5, 0.5, 0.75]], "relaxed_in": "r²SCAN", "starting_structure": "a calculated one from the Alexandria database"}, "values": {"sites": {"Ru": {"Vzz_1e21_V_per_m2": -1.54, "asymmetry": 0.0, "isotope": "101Ru", "quadrupole_coupling_size_MHz": 17.1, "highest_NQR_line_MHz": 5.14}, "Ir": {"Vzz_1e21_V_per_m2": 0.36, "asymmetry": 0.0, "Vzz_axis": "along c", "isotope": "191Ir", "quadrupole_coupling_size_MHz": 7.15, "highest_NQR_line_MHz": 3.57}, "Pd": {"Vzz_1e21_V_per_m2": 2.63, "asymmetry": 0.0, "isotope": "105Pd", "quadrupole_coupling_size_MHz": 42.0, "highest_NQR_line_MHz": 12.6}, "Pt": {"Vzz_1e21_V_per_m2": 4.65, "asymmetry": 0.0}}}, "ground_state": {"method": "r²SCAN", "program": "our DFT code", "energy_above_hull_meV_per_atom": 17, "magnetic_order": "none"}, "notes_on_the_results": {"notes": ["At Ir, a coarser mesh of k-points changes the gradient by 21%.", "By Löwdin's projections in our DFT code, Ir's d orbitals hold 7.82 electrons, and dxy + dx²−y² − (dxz + dyz)/2 − dz² is −0.03, with z along the axis of Vzz. These counts move charge from anions to cations, so they compare only between sites with like neighbours, and to about 0.03 electron. A positive imbalance makes Vzz more positive, but uneven p orbitals, which aren't counted, often outweigh it.", "The gradient at Pd and Pt is what is left of large parts that cancel. In our repeats of gradients over 0.3 × 10²¹ V/m² that passed our other checks, our DFT code's and VASP's sizes differed by over a quarter at 3 of 36 sites of Pd.", "The gradient at Ir is less sure than the known error says.", "At Ru, Pd and Pt, a coarser mesh of k-points may change the gradient by up to a quarter, or by 0.04 × 10²¹ V/m² where it is small."]}, "run_times": {"this_property": ["Our DFT code, r²SCAN single point with electric field gradients (4 atoms, 16,820 k-points): 92 s on 4 vCPUs (Intel Xeon).", "Our DFT code, r²SCAN single point with electric field gradients on a coarser k-mesh as a check (4 atoms, 6,776 k-points): 66 s on 4 vCPUs (Intel Xeon).", "Our DFT code, r²SCAN single point (4 atoms, 3,468 k-points): 36 s on 4 vCPUs (Intel Xeon).", "Together these used 13 vCPU-minutes."]}}